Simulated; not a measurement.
{"formula": "Sc5PtIn4", "space_group": "P4/mmm", "property": "Bader charges", "method": {"name": "r²SCAN, with Bader's analysis of the density", "program": "our DFT code", "known_error": "In our tests on over 100 crystals, our DFT code's and VASP's mean charges of an element differed by 0.01 e in the median, and by about 0.3 e at most, in perchlorates, where our DFT code's match a calculation with all the electrons."}, "notes": ["Sites are numbered by element in the order of the structure's list, and are given only where an element's atoms differ by 0.05 e or more.", "A Bader charge is not an oxidation state: in a salt it's usually smaller, and in an alloy it also counts how the atoms share the space.", "Our own script averages the atoms' charges, and gives any maximum of the density on a bond between two like atoms of a non-metal or metalloid to those atoms.", "Electrons between the atoms, as in an electride, count as an atom's unless the density has a maximum there.", "The values leave out spin–orbit coupling.", "The remaining notes are on the crystal's structure and ground state.", "r²SCAN can give a metal moments that are too large, or that the real one lacks, and can choose the wrong order."], "caution": "The crystal's structure or ground state is in some doubt; see the notes after the results.", "values": {"mean_charges_e": {"Sc": 1.37, "Pt": -1.92, "In": -1.24}, "charges_of_unlike_sites_e": {"Sc1": 1.27, "Sc2": 1.27, "Sc3": 1.53, "In1": -1.26, "In2": -1.21}, "mean_basin_volumes_Å3": {"Sc": 13.0, "Pt": 26.7, "In": 30.9}}, "structure": {"cell": {"a": 3.239, "c": 20.501}, "sites": [["Sc", "1a", 0, 0, 0], ["Sc", "2g", 0, 0, 0.21], ["Sc", "2g", 0, 0, 0.4202], ["Pt", "1d", 0.5, 0.5, 0.5], ["In", "2h", 0.5, 0.5, 0.1049], ["In", "2h", 0.5, 0.5, 0.3138]], "relaxed_in": "r²SCAN", "starting_structure": "a calculated one from the Alexandria database"}, "ground_state": {"method": "r²SCAN", "program": "our DFT code", "energy_above_hull_meV_per_atom": 35, "magnetic_order": "ferrimagnetic", "kind_of_order_is_decided_in_this_method": false}, "notes_on_the_results": {"notes": ["The remaining notes are on the crystal's structure and ground state.", "The magnetic order is undecided, since the lowest states are too close to rank with confidence."]}, "run_times": {"this_property": ["Our DFT code, r²SCAN single point with Bader charges (10 atoms, 484 k-points, spin-polarised): 25 s on 16 vCPUs (AMD EPYC)."]}}